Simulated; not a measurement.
{"step": "cyclo[CH2CH2CH2CH2CH2CH2]* → cyclo[CH2CH2CH2CH2CH2CH]* + H*", "face": "RuAl(110)", "about": "Part of a network of reactions for the thermal atomic layer deposition of RuAl on itself. The slab was cut from the crystal at rev-vdW-DF2's lattice (a = 2.993 Å), and is 6.3 Å thick, with its lowest 50% of atoms held and Al and Ru outermost. In rev-vdW-DF2 its surface energy is 42% above that of the lowest face that was tried, (100), at chemical potentials midway between those of the film's equilibria with its two neighbouring solids. In rev-vdW-DF2's tests of this slab with Cl, CO and an adatom, a finer k-mesh than the energies' moved an energy of adsorption by up to 0.007 eV (0.4%), a wider cell (where the site was the same) by 0.01 eV (0.6%), and more held layers by 0.05 eV (2.7%), where the percentages are of those energies' mean size. The clean slab has no moment in rev-vdW-DF2, but r²SCAN+rVV10 has a magnetic state that is 1 meV an atom lower, which isn't used.", "method": "Plane-wave PAW DFT in our DFT code. rev-vdW-DF2 made the structures and vibrations, from starts that learned potentials proposed, and r²SCAN+rVV10, optB88-vdW and RPBE are single points on those structures. optB88-vdW is close kin to rev-vdW-DF2, so their agreement shows little, and RPBE has no dispersion, so it binds large fragments too weakly. A star marks what is adsorbed. Each fragment is alone in its cell on a clean face, where a film that grows is crowded and rough. Energies are electronic, with no zero-point energy unless they say so. The slab is Al32Ru32, with its lowest 32 atoms held, in a cell of 1.01 nm² by 25 Å, with a dipole correction. Its k-mesh is 2×2 shifted for structures and 3×3 for energies, which are extrapolated from a Gaussian smearing of 0.2 eV. Each energy had a search for lower electronic states. rev-vdW-DF2's also tested for a magnet, and the other methods have spin only where it found one. Wavenumbers are with the slab held still, so by the reduced mass the stretch of a bond to one of its atoms is too low, by up to about half where that atom is much the lighter. Reactants and products are each at their lowest found, and apart, from runs that aren't among those timed here. Free molecules and solids were relaxed in rev-vdW-DF2 too, in cells and meshes of their own, and each method has one cutoff for them and the slab. Atoms count as bonded within 1.22 times the sum of their covalent radii plus 0.1 Å, and hollows of different stacking aren't told apart.", "search": "The learned potential PET-MAD began 18 scans and 40 guesses with the bonds half made, and refined the lowest, which it also tried at 24 other places. Another learned potential climbed from 32 copies of the lowest tops. DFT tried 4 of the lowest paths, and a lower one may exist. Moves between sites and conformers are taken to be faster than the step. One calculator jumped between all these structures, which is the likely cause of any warning on its trajectory's energy.", "known_errors": ["Against 15 barriers of small molecules on Ru, Rh, Ir and NiAl, derived from measurements (three are those of functionals that match molecular beams, one of them RPBE), the mean absolute error was 0.41 eV (46% of the mean size) in rev-vdW-DF2, 0.50 (55%) in r²SCAN+rVV10, 0.35 (39%) in optB88-vdW and 0.16 (18%) in RPBE. On average rev-vdW-DF2 put the 7 from the gas 0.56 eV (77%) too low, the 5 splittings on the surface 0.29 eV (31%) too low and the 3 recombinations 0.28 eV (22%) too high. In rev-vdW-DF2, 29 differences between them of over 0.2 eV (0.87 on average) were 58% off, and 86% had the right sign. So rev-vdW-DF2 missed our pass mark (0.2 eV and 25%, with differences under 50% off and 85% right in sign). RPBE met it. Trends between faces are barely tested. No measured case had a halogen, a precursor or a large ligand, or was on Mo or a silicide.", "A random 162 steps were searched again on PET-MAD alone, about three times as hard and from another seed. In rev-vdW-DF2 its top was over 0.1 eV lower (about 14% of a typical barrier) in 24, and that much higher in 11. Only 10 of the lower ones were converged saddles that lead to the products, and those were at most 0.5 eV lower.", "As a test of the program alone, VASP made r²SCAN+rVV10 single points on the same structures for 1099 steps of smaller fragments without spin. Its barriers differed from our DFT code's by a mean 0.004 eV (0.6% of their mean size), and by at most 0.03."], "outcome": "The top is a saddle that was converged on DFT's forces, with a negative curvature along its mode. DFT relaxations from its two sides gave the structures before and after it. Those could stop at 0.05 eV/Å, so either may be a shelf and no true minimum.", "top_above_the_reactants_eV": {"rev-vdW-DF2": 0.69, "r²SCAN+rVV10": 0.68, "optB88-vdW": 0.8, "RPBE": 0.93, "range": "0.25 eV, 32% of their mean size (0.12 eV without RPBE)"}, "top_above_the_free_molecule_eV": {"rev-vdW-DF2": -0.06, "r²SCAN+rVV10": -0.17, "optB88-vdW": -0.03, "RPBE": 1.14, "range": "1.31 eV, 374% of their mean size (0.14 eV without RPBE)", "signs": "differ, but only by RPBE's"}, "reaction_energy_eV": {"rev-vdW-DF2": 0.11, "r²SCAN+rVV10": -0.1, "optB88-vdW": 0.33, "RPBE": 0.54, "range": "0.64 eV, 237% of their mean size (0.43 eV without RPBE)", "signs": "differ"}, "rates": {"about": "By transition-state theory, at kT/h over the highest in free energy of the top and the two sides, with no tunnelling, diffusion or count of equivalent paths. Where two fragments meet, a constant is per site, and is to be multiplied by both coverages. The adsorbate's atoms vibrate harmonically on a rigid slab, with imaginary modes and those under 50 cm⁻¹ raised to that, which understates the entropy of what is loosely bound.", "°C": [200, 300, 400], "forward": {"rev-vdW-DF2_zero_point_change_to_the_top_eV": -0.15, "rev-vdW-DF2_prefactor_over_the_top_at_300_°C_per_s": "2.9e+12", "log10_rate_constant_per_s": {"rev-vdW-DF2": [6.6, 7.7, 8.5], "r²SCAN+rVV10": [6.8, 7.8, 8.6], "optB88-vdW": [5.5, 6.8, 7.7], "RPBE": [4.1, 5.6, 6.7], "range": [2.7, 2.2, 1.9], "range_without_RPBE": [1.3, 1.0, 0.9]}}, "backward": {"rev-vdW-DF2_zero_point_change_to_the_top_eV": 0.04, "rev-vdW-DF2_prefactor_over_the_top_at_300_°C_per_s": "2.6e+13", "log10_rate_constant_per_s": {"rev-vdW-DF2": [6.7, 7.9, 8.8], "r²SCAN+rVV10": [4.6, 6.2, 7.3], "optB88-vdW": [7.9, 8.9, 9.6], "RPBE": [8.8, 9.6, 10.3], "range": [4.2, 3.4, 3.0], "range_without_RPBE": [3.3, 2.7, 2.3]}}, "from_the_gas": {"about": "Of an ideal gas that is trapped at every collision, and then either leaves or takes this step, on 15 sites a nm².", "collisions_per_site_and_s_at_10_Pa": [8800.0, 8000.0, 7400.0], "log10_chance_per_collision": {"rev-vdW-DF2": [-1.1, -1.4, -1.5], "r²SCAN+rVV10": [-0.3, -0.6, -0.8], "optB88-vdW": [-1.5, -1.7, -1.8], "RPBE": [-13.9, -11.9, -10.5], "range": [13.6, 11.3, 9.7], "range_without_RPBE": [1.2, 1.1, 1.0]}}}, "in_rev-vdW-DF2": {"apart": {"cyclo[CH2CH2CH2CH2CH2CH2]*": "no bond to the slab", "cyclo[CH2CH2CH2CH2CH2CH]*": "C to 2 Ru; H to 1 Ru (×2); C to 1 Ru", "H*": "H to 2 Ru"}, "along_the_path": {"before": {"eV_against_the_top_on_the_structures_mesh": -0.69, "parting_C1–H3_Å": 1.14, "bonded": "no bond to the slab"}, "top": {"eV_against_the_top_on_the_structures_mesh": 0.0, "parting_C1–H3_Å": 1.64, "bonded": "C to 1 Ru; H to 1 Ru"}, "after": {"eV_against_the_top_on_the_structures_mesh": -0.25, "parting_C1–H3_Å": 2.36, "bonded": "C to 1 Ru; H to 1 Al and 2 Ru"}}, "at_the_top": {"bonds_to_the_slab_Å": {"C1–Ru(s)": [2.37], "H3–Ru(s)": [1.7]}, "own_bonds_Å": {"C1–C4": 1.53, "C4–C7": 1.53, "C7–C10": 1.53, "C10–C13": 1.53, "C1–C16": 1.53, "C13–C16": 1.52}, "bader_charge_e": -0.22, "bader_charges_e": {"C1": -0.14, "C4": 0.04, "C7": 0.03, "C10": 0.05, "C13": 0.03, "C16": 0.04}, "work_function_eV": {"clean": 4.91, "with_it": 4.2}, "d_band_centre_of_the_bonded_atoms_when_clean_eV": -0.83, "largest_move_of_a_slab_atom_Å": 0.18, "wavenumbers_cm-1": "886i 44 56 68 116 155 194 289 314 415 430 457 540 580 750 780 809 838 849 883 895 1003 1016 1023 1059 1077 1084 1098 1194 1219 1240 1257 1289 1295 1310 1332 1333 1374 1406 1415 1418 1434 1708 2543 2852 2863 2867 2910 2924 2936 2959 2962 2964 2973", "structure_Å": "C1 0.00 0.00 2.50; H2 0.28 1.06 2.50; H3 -0.33 -0.98 1.23; C4 1.06 -0.82 3.23; H5 2.04 -0.74 2.73; H6 1.19 -0.36 4.24; C7 0.69 -2.29 3.42; H8 1.44 -2.79 4.06; H9 0.74 -2.82 2.44; C10 -0.72 -2.48 4.00; H11 -0.73 -2.15 5.05; H12 -0.99 -3.55 4.00; C13 -1.77 -1.67 3.24; H14 -1.88 -2.10 2.19; H15 -2.77 -1.79 3.68; C16 -1.37 -0.20 3.14; H17 -1.32 0.20 4.17; H18 -2.15 0.39 2.62; Ru(s) 0.12 0.24 0.14"}}, "notes": ["In RPBE the reactant lies above the free molecule at this structure, so that method's rates here mean little.", "No barrier was sought between the gas and its adsorbed state."], "run_times": ["a search for a fragment's poses with the learned potential PET-MAD (82 atoms): 575 s on 16 vCPUs (AMD EPYC).", "a search for a step's saddles with the learned potential PET-MAD (82 atoms): 751 s on 16 vCPUs (Intel Xeon).", "rev-vdW-DF2 search for a saddle and its ends in our DFT code, with the learned potential PET-MAD choosing the steps, 2 runs (82 atoms): 245 to 769 s each on 16 vCPUs (AMD EPYC).", "rev-vdW-DF2 relaxation of a slab in our DFT code (64 atoms): 22 s on 16 vCPUs (AMD EPYC).", "rev-vdW-DF2 single point on a slab in our DFT code, with a search for lower electronic states, 3 runs (64 to 82 atoms): 15 to 615 s each on 16 vCPUs (AMD EPYC, Intel Xeon).", "r²SCAN+rVV10 single point on a slab in our DFT code, with a search for lower electronic states, 2 runs (64 to 82 atoms): 180 to 202 s each on 16 vCPUs (Intel Xeon).", "optB88-vdW single point on a slab in our DFT code, with a search for lower electronic states, 2 runs (64 to 82 atoms): 29 to 37 s each on 16 vCPUs (AMD EPYC).", "RPBE single point on a slab in our DFT code, with a search for lower electronic states, 2 runs (64 to 82 atoms): 24 to 55 s each on 16 vCPUs (AMD EPYC, Intel Xeon).", "searches for saddles and their ends with a learned potential, and not DFT (82 atoms): 14 s on one shared H100.", "rev-vdW-DF2 force constants of an adsorbate by finite differences in our DFT code, 3 runs (82 atoms): 397 to 3,026 s each on 16 vCPUs (AMD EPYC, Intel Xeon)."]}